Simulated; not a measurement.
{"material": "amorphous SiO₂/largely crystalline HfO₂ with an oxide layer of 75% Nb and 25% Li", "family": "dipole layers between amorphous silica and largely crystalline hafnia", "design": {"dopant": "Li", "codopant": "Nb", "share": 75}, "added_cations_1e14_per_cm2": {"Li": 1.81, "Nb": 5.44}, "method": "Learned potentials made this structure. NEP89 quenched the two films, and PET-MAD relaxed them, and then, with every mass set to 25 u, melted the middle of the stack at 5000 K, held it at 3200 K for 4.5 ps, cooled it to 1400 K in 9 ps and then to 100 K, and relaxed it. r²SCAN at 500 eV (PAW, Γ point, dipole correction) then relaxed it for up to 12 steps, towards 0.12 eV/Å. Atoms tagged 0 stayed where the potentials put them, and those tagged 2 moved as one body. The undoped stacks' and crystalline oxides' values were calculated beforehand in the DFT code, with the same PAW files. A threshold shift is the vacuum step of a blank, which is the same stack with a layer of HfO₂, less this stack's.", "check_against_measurements": "This method missed its check: for six elements, differences between mean shifts were 0.32 V off, where 0.25 was allowed and predicting no change gives 0.44. That supports a large change's direction, and not its size. The other quantities are unchecked. No measured shift was compared for Li. No measured shift was compared for Nb.", "limits": "There is no silicon channel, gate metal or fixed charge, and the layer was put at the interface by hand. The potentials have no explicit long-range electrostatics. PET-MAD's energies favour large dipoles more than r²SCAN's do, so it probably exaggerates differences between layers. The slab's free faces can set its gap. The melt's height is fixed by an assumed volume for each oxide, which the added thickness mostly repeats.", "note": "This is one small glass. Its step scatters from glass to glass by 0.6 to 1.2 V, depending on the layer, so only the mean of many is a prediction. A state's shares are as the DFT code divides it among the atoms, and another division would give other shares.", "zero_of_the_shifts": "The blank only adds HfO₂ to HfO₂, which should shift nothing, yet its vacuum step lies 0.26 ± 0.05 V from that of the stack with no layer, for an unknown cause. So the zero of these shifts is unsure by about that much, and those from the blank were mostly more negative than the measured ones.", "threshold_shift_of_all_cells_V": {"mean": -0.38, "standard_error": 0.066, "cells": 128, "mean_from_the_stack_with_no_layer": -0.116}, "r2SCAN": {"vacuum_step_hafnia_less_silica_eV": -1.172, "slab_gap_eV": 3.247, "highest_filled_state_shares": {"O": 0.95, "Si": 0.0, "Hf": 0.05, "Li": 0.0, "Nb": 0.0}, "lowest_empty_state_shares": {"O": 0.3, "Si": 0.0, "Hf": 0.05, "Li": 0.0, "Nb": 0.64}, "threshold_shift_V": 0.173, "largest_force_left_eV_per_angstrom": 0.113, "dopants": {"Li": {"effective_coordination_number": 3.41, "oxygen_bond_angstrom": 1.945, "share_of_its_oxygens_on_Si": 0.29, "share_of_its_oxygens_on_Hf": 0.57}, "Nb": {"effective_coordination_number": 4.78, "oxygen_bond_angstrom": 1.927, "share_of_its_oxygens_on_Si": 0.35, "share_of_its_oxygens_on_Hf": 0.54}}, "Si_O_Si_bridges": 43, "oxygens_on_one_Si": 10, "O_O_bonds": 0}, "structure_from_the_learned_potentials": {"cell_angstrom": [10.5, 10.5, 29.0], "elements": "O O Si Si Si Si O Si O O O Si O O O O O O O O Si Si Si Si O O O O O O O Si O O O O O O Si O Si O O O Si Si Si Si O O Si Si Si O O O Si O O O O O O Si Si Si O O O O O O Hf O O O Hf O Hf O O Hf Hf O Hf O O O O Hf O Hf Hf O O O O O O O O O O O O O O O O Hf O O Hf Hf O Hf O O O O Hf Hf Hf O Hf Hf Hf Hf O O O O O O Hf O O O O Hf Hf O O Hf Li Nb O Nb O O O O O Nb Nb O Nb O O Li O O O O O Nb O O", "tags": "010000111110011101010010010000100010011011011011111011111011000100110000112111222221222122211122112221212111111212222112121212211211222112112121111111111111111111111111", "positions_angstrom": [[1.488, 1.186, 6.874], [3.934, 1.625, 9.724], [5.208, 3.607, 6.218], [2.001, 6.512, 8.439], [0.108, 1.765, 7.568], [2.524, 10.424, 6.648], [10.444, 3.629, 11.297], [7.256, 0.786, 12.055], [3.749, 2.856, 12.037], [5.218, 2.802, 14.492], [7.911, 2.21, 11.618], [10.142, 4.735, 7.868], [2.964, 9.984, 8.167], [5.608, 4.855, 16.266], [4.578, 9.701, 10.26], [5.728, 1.191, 12.527], [0.076, 7.246, 5.074], [10.321, 8.843, 12.57], [6.92, 10.474, 6.086], [5.735, 9.026, 12.631], [5.449, 0.636, 6.42], [6.545, 5.991, 6.359], [5.1, 2.689, 12.893], [3.738, 6.014, 6.083], [5.057, 3.62, 7.834], [6.775, 3.863, 9.769], [7.717, 6.801, 5.604], [5.443, 2.107, 5.741], [2.614, 6.814, 5.25], [1.752, 9.341, 5.716], [2.135, 7.014, 9.935], [5.653, 4.68, 8.897], [9.348, 0.839, 7.059], [1.266, 7.563, 7.442], [6.515, 8.062, 10.164], [9.539, 5.99, 7.048], [3.376, 6.123, 7.668], [4.236, 7.356, 11.346], [9.636, 4.952, 10.846], [9.103, 8.836, 6.189], [5.304, 8.543, 11.139], [0.114, 1.8, 9.185], [10.342, 3.314, 7.088], [7.981, 10.486, 13.339], [7.249, 3.679, 11.298], [9.23, 7.217, 6.003], [3.624, 3.073, 10.403], [8.846, 0.656, 14.604], [4.376, 4.49, 9.974], [9.294, 4.716, 9.261], [0.751, 2.458, 10.536], [4.172, 0.146, 9.045], [2.63, 7.566, 11.358], [8.246, 4.865, 11.644], [10.189, 6.377, 11.39], [9.08, 8.392, 10.342], [9.42, 7.773, 11.807], [7.96, 9.428, 8.283], [2.072, 3.254, 10.094], [7.393, 10.41, 10.722], [6.523, 4.466, 5.792], [3.907, 4.44, 5.655], [3.986, 0.092, 5.9], [7.737, 9.089, 9.83], [1.427, 7.761, 5.826], [8.323, 10.082, 6.857], [6.064, 3.864, 12.362], [2.07, 6.855, 12.713], [5.176, 6.732, 5.892], [1.083, 5.178, 8.479], [6.45, 5.825, 8.01], [5.37, 0.556, 8.04], [7.226, 1.58, 19.817], [8.979, 10.286, 15.978], [7.476, 4.286, 22.104], [8.124, 2.085, 14.735], [2.818, 8.92, 17.582], [10.354, 6.159, 17.993], [7.476, 8.067, 23.482], [0.481, 6.82, 21.901], [3.976, 4.291, 22.113], [5.727, 5.402, 22.387], [3.974, 8.07, 23.488], [7.278, 0.399, 18.154], [5.726, 0.158, 22.395], [0.476, 4.29, 22.113], [9.226, 1.521, 23.875], [5.778, 5.444, 20.216], [2.225, 1.526, 23.882], [3.976, 2.822, 23.506], [5.726, 1.523, 23.873], [0.514, 7.016, 19.675], [7.453, 7.106, 19.708], [0.059, 3.306, 19.71], [2.226, 9.218, 23.919], [2.226, 3.97, 23.926], [8.188, 7.621, 15.412], [10.451, 0.7, 14.212], [9.222, 3.966, 23.924], [0.479, 9.544, 22.103], [3.968, 1.572, 21.92], [2.564, 7.294, 16.379], [2.225, 6.775, 23.866], [2.523, 8.019, 19.367], [7.475, 1.568, 21.918], [9.254, 5.804, 20.297], [5.581, 7.122, 14.704], [5.58, 7.917, 19.723], [7.518, 8.43, 17.951], [5.996, 4.349, 18.358], [7.723, 3.44, 19.387], [3.964, 6.82, 21.902], [9.161, 9.816, 18.337], [0.478, 8.068, 23.487], [5.728, 9.214, 23.914], [2.226, 0.164, 22.4], [7.476, 9.541, 22.096], [2.123, 5.704, 20.269], [4.732, 8.071, 17.088], [3.974, 9.545, 22.103], [0.646, 10.314, 16.039], [0.476, 2.821, 23.507], [3.903, 1.36, 19.674], [9.227, 6.771, 23.855], [0.773, 1.549, 19.585], [9.226, 5.402, 22.387], [2.226, 5.408, 22.391], [3.955, 6.531, 19.793], [5.363, 2.686, 19.369], [5.729, 3.968, 23.925], [2.485, 0.037, 16.549], [1.173, 8.742, 14.747], [5.724, 6.774, 23.853], [0.478, 1.573, 21.92], [7.476, 2.819, 23.503], [6.695, 2.841, 17.068], [9.13, 0.528, 20.07], [9.225, 9.211, 23.912], [0.52, 8.908, 17.58], [9.121, 5.876, 16.135], [9.228, 0.158, 22.396], [0.187, 5.992, 14.908], [7.474, 6.814, 21.899], [9.352, 4.405, 18.748], [4.568, 10.336, 13.491], [6.057, 9.499, 17.393], [0.938, 1.208, 11.544], [1.706, 6.938, 14.58], [3.244, 5.63, 14.812], [6.253, 9.678, 15.562], [2.261, 0.228, 20.318], [2.709, 0.164, 13.61], [2.459, 2.332, 18.866], [6.883, 3.405, 15.36], [6.982, 8.224, 14.18], [4.4, 10.246, 18.321], [1.246, 10.248, 12.702], [5.708, 0.316, 20.388], [8.056, 7.578, 12.714], [4.531, 9.288, 20.196], [2.192, 9.117, 11.467], [9.322, 8.294, 19.719], [7.791, 4.953, 14.899], [4.238, 5.591, 18.056], [7.544, 5.773, 18.153], [4.423, 6.287, 16.071], [0.001, 0.862, 17.844], [9.273, 4.042, 16.81]]}, "structure_after_r2SCAN": {"cell_angstrom": [10.5, 10.5, 29.0], "elements": "O O Si Si Si Si O Si O O O Si O O O O O O O O Si Si Si Si O O O O O O O Si O O O O O O Si O Si O O O Si Si Si Si O O Si Si Si O O O Si O O O O O O Si Si Si O O O O O O Hf O O O Hf O Hf O O Hf Hf O Hf O O O O Hf O Hf Hf O O O O O O O O O O O O O O O O Hf O O Hf Hf O Hf O O O O Hf Hf Hf O Hf Hf Hf Hf O O O O O O Hf O O O O Hf Hf O O Hf Li Nb O Nb O O O O O Nb Nb O Nb O O Li O O O O O Nb O O", "tags": "010000111110011101010010010000100010011011011011111011111011000100110000112111222221222122211122112221212111111212222112121212211211222112112121111111111111111111111111", "positions_angstrom": [[1.488, 1.186, 6.874], [3.947, 1.601, 9.762], [5.208, 3.607, 6.218], [2.001, 6.512, 8.439], [0.108, 1.765, 7.568], [2.524, 10.424, 6.648], [10.48, 3.58, 11.296], [7.312, 0.749, 12.015], [3.795, 2.862, 12.024], [5.264, 2.699, 14.476], [7.954, 2.176, 11.568], [10.142, 4.735, 7.868], [2.964, 9.984, 8.167], [5.846, 4.866, 16.1], [4.672, 9.645, 10.176], [5.774, 1.154, 12.457], [0.076, 7.246, 5.074], [10.487, 8.82, 12.423], [6.92, 10.474, 6.086], [5.776, 8.99, 12.548], [5.449, 0.636, 6.42], [6.545, 5.991, 6.359], [5.134, 2.637, 12.877], [3.738, 6.014, 6.083], [5.057, 3.62, 7.834], [6.772, 3.862, 9.776], [7.717, 6.801, 5.604], [5.443, 2.107, 5.741], [2.614, 6.814, 5.25], [1.752, 9.341, 5.716], [2.149, 7.083, 9.907], [5.653, 4.68, 8.897], [9.348, 0.839, 7.059], [1.266, 7.563, 7.442], [6.633, 7.997, 10.127], [9.539, 5.99, 7.048], [3.376, 6.123, 7.668], [4.378, 7.24, 11.189], [9.678, 4.908, 10.84], [9.103, 8.836, 6.189], [5.396, 8.484, 11.054], [0.107, 1.802, 9.173], [10.342, 3.314, 7.088], [8.051, 10.424, 13.292], [7.289, 3.652, 11.288], [9.23, 7.217, 6.003], [3.642, 3.073, 10.396], [8.992, 0.615, 14.501], [4.381, 4.498, 9.97], [9.306, 4.679, 9.261], [0.791, 2.436, 10.503], [4.172, 0.146, 9.045], [2.791, 7.515, 11.31], [8.288, 4.833, 11.639], [10.266, 6.325, 11.345], [9.213, 8.352, 10.226], [9.548, 7.757, 11.704], [7.96, 9.428, 8.283], [2.098, 3.254, 10.058], [7.487, 10.348, 10.712], [6.523, 4.466, 5.792], [3.907, 4.44, 5.655], [3.986, 0.092, 5.9], [7.833, 9.04, 9.812], [1.427, 7.761, 5.826], [8.323, 10.082, 6.857], [6.142, 3.81, 12.407], [2.222, 6.76, 12.618], [5.176, 6.732, 5.892], [1.083, 5.178, 8.479], [6.45, 5.825, 8.01], [5.37, 0.556, 8.04], [7.567, 1.662, 19.57], [9.261, 10.26, 15.853], [7.825, 4.406, 21.86], [8.232, 2.023, 14.62], [3.077, 9.007, 17.359], [10.693, 6.235, 17.802], [7.826, 8.187, 23.239], [0.83, 6.94, 21.657], [4.325, 4.412, 21.869], [6.076, 5.523, 22.143], [4.324, 8.19, 23.244], [7.576, 0.382, 17.981], [6.076, 0.279, 22.151], [0.826, 4.411, 21.869], [9.575, 1.641, 23.631], [6.151, 5.643, 19.961], [2.574, 1.646, 23.639], [4.325, 2.942, 23.263], [6.076, 1.643, 23.629], [0.859, 7.117, 19.443], [7.869, 7.167, 19.453], [0.49, 3.42, 19.497], [2.576, 9.338, 23.676], [2.575, 4.091, 23.682], [8.322, 7.577, 15.222], [10.558, 0.731, 14.014], [9.572, 4.086, 23.681], [0.828, 9.665, 21.859], [4.318, 1.693, 21.676], [2.768, 7.344, 16.208], [2.574, 6.896, 23.622], [2.84, 8.125, 19.166], [7.824, 1.688, 21.674], [9.573, 5.895, 20.062], [5.686, 7.116, 14.552], [5.983, 8.117, 19.308], [7.96, 8.429, 17.744], [6.321, 4.424, 18.17], [8.077, 3.528, 19.17], [4.313, 6.941, 21.658], [9.5, 9.902, 18.084], [0.827, 8.188, 23.244], [6.078, 9.334, 23.671], [2.576, 0.284, 22.156], [7.826, 9.661, 21.852], [2.495, 5.8, 20.034], [4.935, 8.031, 16.945], [4.324, 9.666, 21.859], [0.995, 10.513, 15.807], [0.825, 2.941, 23.263], [4.236, 1.457, 19.424], [9.577, 6.891, 23.611], [1.112, 1.639, 19.34], [9.575, 5.522, 22.143], [2.575, 5.528, 22.148], [4.268, 6.648, 19.538], [5.698, 2.807, 19.222], [6.078, 4.088, 23.682], [2.829, 0.13, 16.326], [1.445, 8.821, 14.53], [6.074, 6.894, 23.609], [0.827, 1.693, 21.676], [7.825, 2.939, 23.259], [6.986, 2.869, 16.92], [9.489, 0.645, 19.816], [9.574, 9.332, 23.669], [0.878, 9.058, 17.341], [9.242, 5.834, 15.962], [9.577, 0.278, 22.152], [0.319, 6.087, 14.756], [7.824, 6.935, 21.655], [9.738, 4.457, 18.541], [4.534, 10.313, 13.31], [6.336, 9.392, 17.41], [1.046, 1.142, 11.423], [1.867, 6.962, 14.469], [3.371, 5.58, 14.727], [6.496, 9.579, 15.552], [2.596, 0.34, 20.081], [2.744, 0.397, 13.589], [2.798, 2.4, 18.585], [6.991, 3.371, 15.188], [7.103, 8.254, 14.068], [4.682, 10.29, 18.15], [1.394, 10.235, 12.628], [6.045, 0.416, 20.148], [8.167, 7.631, 12.576], [4.849, 9.391, 19.981], [2.514, 9.087, 11.581], [9.713, 8.4, 19.514], [7.995, 4.86, 14.715], [4.487, 5.562, 17.902], [7.906, 5.822, 17.871], [4.591, 6.272, 15.917], [0.328, 0.996, 17.578], [9.655, 4.046, 16.632]]}, "run_times": ["melt and quench of 2 cells with the learned potential PET-MAD, 64 runs (168 atoms): 2,368 to 6,025 s each on 4 vCPUs (AMD EPYC, Intel Xeon).", "r²SCAN relaxation, 128 runs (168 atoms): 86 to 1,017 s each on 16 vCPUs (AMD EPYC, Intel Xeon).", "HSE06 single point, 4 runs (168 atoms): 381 to 480 s each on 16 vCPUs (AMD EPYC)."]}